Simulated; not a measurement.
{"formula": "Y2MnNi3As4", "space_group": "P-4m2", "property": "altermagnetism and spin splitting", "method": {"name": "r²SCAN", "program": "dft", "known_error": "Its classing of a given order agreed with a second analysis for all 137 antiferromagnets in our tests, so it is as sure as the calculated order and structure."}, "notes": ["In the calculated order, spins are opposed in all of the Mn–Mn pairs at 4.13 Å and in none at 5.84 Å. The real crystal's pattern can be another.", "The remaining notes are on the crystal's structure and ground state.", "r²SCAN can give a metal moments that are too large, or that the real one lacks, and can choose the wrong order."], "values": {"is_altermagnet": false, "largest_spin_moment_within_a_sphere_μB": 3.52}, "structure": {"cell": {"a": 4.127, "c": 9.687}, "sites": [["Y", "2g", 0, 0.5, 0.2602], ["Mn", "1a", 0, 0, 0], ["Ni", "1b", 0.5, 0.5, 0], ["Ni", "2g", 0, 0.5, 0.6179], ["As", "1c", 0.5, 0.5, 0.5], ["As", "1d", 0, 0, 0.5], ["As", "2g", 0, 0.5, 0.8587]], "relaxed_in": "r²SCAN", "starting_structure": "a calculated one from the Alexandria database"}, "ground_state": {"method": "r²SCAN", "program": "dft", "energy_above_hull_meV_per_atom": 113, "magnetic_order": "antiferromagnetic"}, "notes_on_the_results": {"notes": ["It isn't an altermagnet, since a translation takes one spin's atoms to the other's, which makes the two spins' bands the same at every k-point. None of the orders that were searched is one."]}}